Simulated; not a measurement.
{"formula": "GaCrWO6", "space_group": "P4_2nm", "property": "phonon spectrum", "method": {"name": "harmonic phonons by finite displacements in r²SCAN+U", "program": "The DFT code for the forces and phonopy 4.13 for the interpolation, with our own scripts for the force constants and sums", "known_error": "In our tests of r²SCAN on magnetic insulators, mostly with a U, the highest optical frequency at Γ, without any longitudinal shift, was typically 1% from the measured one and at worst 35% (17 crystals), and the entropy, which lacks the spins' part, up to 22% too low (4)."}, "notes": ["The force constants are from frozen waves at 6 distinct wavevectors, on a superlattice that is at least 9 Å across.", "The LO–TO splitting is from Born charges and ε∞ found by perturbation theory with PBEsol+U, on the crystal as relaxed in PBEsol+U, with a U of 2.8 eV on Cr and 6.2 eV on W, so the longitudinal modes and the highest frequency are less sure than the rest.", "On a superlattice under 10 Å across the displacements may be off by 5% or more, since it has few of the long waves on which they rest.", "The sums over the modes are given whether or not the crystal survives to each temperature, and leave out anharmonicity, thermal expansion and the spins' part.", "An instability between the calculated wavevectors could be missed, as could a weak one to a uniform strain.", "The Debye temperature is that of a Debye spectrum with the same mean frequency, and can lie far from the usual one, which rests on the sound waves.", "The dispersion's lines are in the reciprocal axes of the conventional cell, and run from Γ up to the wave that doubles the primitive cell. A point with * is interpolated, which is least sure for the lowest branches, and can make a real mode imaginary. At ζ = 0 the longitudinal modes have their shift for that direction. On a superlattice under 10 Å across, a low mode with * can be off by half or more, as one was in our test of HfVGe.", "The values leave out spin–orbit coupling.", "The remaining notes are on the crystal's structure and ground state.", "In our tests on oxides, the gap in r²SCAN with a U missed measured ones by 0.5 eV on average, and was about as often too wide as too narrow.", "r²SCAN+U can choose the wrong magnetic order, or give one to a crystal that really has none."], "values": {"has_imaginary_modes": false, "highest_frequency_cm-1": 865, "optical_frequencies_at_gamma_cm-1": [78, 78, 150, 164, 173, 173, 218, 218, 239, 247, 252, 252, 261, 284, 290, 290, 298, 298, 312, 332, 332, 336, 348, 348, 366, 400, 409, 409, 422, 449, 452, 461, 461, 505, 505, 518, 540, 550, 550, 561, 571, 571, 639, 656, 656, 668, 685, 696, 770, 853, 865], "frequencies_at_zone_boundary_cm-1": {"Z": [59, 59, 71, 71, 140, 140, 161, 161, 183, 183, 203, 203, 234, 234, 267, 267, 289, 289, 309, 309, 326, 326, 327, 327, 344, 344, 353, 353, 410, 410, 439, 439, 462, 462, 488, 488, 502, 502, 545, 545, 552, 552, 570, 570, 631, 631, 656, 656, 681, 681, 775, 775, 859, 859], "M": [81, 81, 94, 94, 126, 126, 168, 168, 185, 185, 232, 232, 266, 266, 267, 267, 291, 291, 304, 304, 304, 304, 339, 339, 354, 354, 359, 359, 386, 386, 423, 423, 433, 433, 476, 476, 489, 489, 519, 519, 528, 528, 543, 543, 590, 590, 661, 661, 720, 720, 776, 776, 850, 850], "A": [85, 85, 98, 98, 147, 147, 160, 168, 211, 211, 229, 232, 232, 232, 258, 258, 288, 288, 291, 292, 300, 307, 340, 357, 357, 357, 358, 361, 400, 400, 426, 426, 430, 451, 477, 481, 485, 485, 509, 510, 510, 536, 553, 553, 585, 585, 662, 662, 717, 722, 776, 778, 848, 852], "X": [104, 104, 136, 136, 149, 149, 168, 168, 178, 178, 200, 200, 237, 237, 268, 268, 284, 284, 313, 313, 318, 318, 333, 333, 353, 353, 361, 361, 419, 419, 420, 420, 434, 434, 457, 457, 485, 485, 525, 525, 552, 552, 609, 609, 643, 643, 665, 665, 709, 709, 768, 768, 852, 852], "R": [106, 106, 134, 134, 153, 153, 168, 168, 181, 181, 218, 218, 228, 228, 262, 262, 284, 284, 305, 305, 316, 316, 321, 321, 356, 356, 367, 367, 411, 411, 420, 420, 438, 438, 457, 457, 492, 492, 529, 529, 550, 550, 609, 609, 641, 641, 666, 666, 709, 709, 768, 768, 849, 849]}, "dispersion_cm-1": {"(ζ, 0, 0)": {"ζ = 0": [0, 0, 0, 78, 78, 150, 164, 173, 173, 218, 220, 239, 247, 252, 261, 271, 284, 290, 291, 298, 312, 323, 332, 334, 336, 347, 366, 388, 400, 409, 422, 425, 449, 452, 461, 463, 505, 512, 519, 540, 549, 550, 561, 571, 639, 646, 656, 668, 685, 696, 770, 776, 853, 865], "ζ = 1/4*": [68, 93, 100, 102, 112, 137, 170, 175, 179, 197, 200, 220, 235, 256, 262, 264, 282, 300, 308, 314, 317, 319, 325, 335, 343, 352, 355, 377, 409, 417, 421, 427, 429, 448, 460, 462, 493, 497, 516, 543, 545, 553, 582, 589, 640, 656, 660, 663, 688, 713, 752, 785, 849, 862], "ζ = 1/2": [104, 104, 136, 136, 149, 149, 168, 168, 178, 178, 200, 200, 237, 237, 268, 268, 284, 284, 313, 313, 318, 318, 333, 333, 353, 353, 361, 361, 419, 419, 420, 420, 434, 434, 457, 457, 485, 485, 525, 525, 552, 552, 609, 609, 643, 643, 665, 665, 709, 709, 768, 768, 852, 852]}, "(ζ, ζ, 0)": {"ζ = 0": [0, 0, 0, 78, 78, 150, 164, 173, 173, 218, 220, 239, 247, 252, 261, 271, 284, 290, 291, 298, 312, 323, 332, 334, 336, 347, 366, 388, 400, 409, 422, 425, 449, 452, 461, 463, 505, 512, 519, 540, 549, 550, 561, 571, 639, 646, 656, 668, 685, 696, 770, 776, 853, 865], "ζ = 1/4*": [74, 86, 88, 125, 136, 145, 168, 170, 181, 201, 216, 219, 235, 236, 265, 276, 288, 296, 299, 306, 317, 325, 326, 332, 336, 352, 364, 389, 393, 412, 417, 418, 429, 447, 452, 480, 482, 504, 514, 528, 550, 555, 557, 583, 618, 640, 659, 662, 692, 738, 746, 795, 848, 860], "ζ = 1/2": [81, 81, 94, 94, 126, 126, 168, 168, 185, 185, 232, 232, 266, 266, 267, 267, 291, 291, 304, 304, 304, 304, 339, 339, 354, 354, 359, 359, 386, 386, 423, 423, 433, 433, 476, 476, 489, 489, 519, 519, 528, 528, 543, 543, 590, 590, 661, 661, 720, 720, 776, 776, 850, 850]}, "(0, 0, ζ)": {"ζ = 0": [0, 0, 0, 78, 78, 150, 164, 173, 173, 218, 218, 239, 247, 252, 252, 261, 284, 290, 290, 298, 298, 332, 332, 336, 347, 347, 348, 366, 409, 409, 422, 449, 452, 461, 461, 505, 505, 518, 540, 549, 549, 560, 571, 571, 605, 639, 656, 656, 678, 685, 763, 770, 853, 865], "ζ = 1/4*": [36, 36, 75, 77, 77, 159, 167, 167, 169, 209, 209, 216, 226, 261, 261, 266, 288, 288, 292, 304, 304, 330, 330, 344, 346, 346, 353, 354, 410, 410, 429, 446, 461, 461, 463, 503, 503, 510, 541, 551, 551, 553, 571, 571, 616, 637, 656, 656, 679, 684, 769, 773, 855, 864], "ζ = 1/2": [59, 59, 71, 71, 140, 140, 161, 161, 183, 183, 203, 203, 234, 234, 267, 267, 289, 289, 309, 309, 326, 326, 327, 327, 344, 344, 353, 353, 410, 410, 439, 439, 462, 462, 488, 488, 502, 502, 545, 545, 552, 552, 570, 570, 631, 631, 656, 656, 681, 681, 775, 775, 859, 859]}}, "density_of_states": {"bin_width_cm-1": 50, "percent_of_modes": [0, 4, 7, 8, 7, 8, 13, 6, 9, 7, 7, 5, 3, 5, 3, 4, 1, 2]}, "mean_frequency_cm-1": 403, "mean_frequency_by_element_cm-1": {"Ga": 225, "Cr": 316, "W": 188, "O": 483}, "debye_temperature_of_the_mean_frequency_K": 773, "widest_gap_cm-1": 52, "branch_groups": [{"branches": 48, "range_cm-1": [0, 668], "kinetic_energy_percent": {"O": 63, "Ga": 12, "Cr": 12, "W": 12}}, {"branches": 4, "range_cm-1": [678, 795], "kinetic_energy_percent": {"O": 95}}, {"branches": 2, "range_cm-1": [847, 865], "kinetic_energy_percent": {"O": 98}}], "zero_point_energy_meV_per_atom": 74.9, "vibrational_free_energy_meV_per_atom": {"50 K": 75, "100 K": 74, "200 K": 67, "298 K": 54, "600 K": -21, "1000 K": -176}, "vibrational_entropy_J_per_K_mol_atoms": {"50 K": 0.7, "100 K": 3.2, "200 K": 9.9, "298 K": 16.2, "600 K": 30.7, "1000 K": 42.7}, "isochoric_heat_capacity_J_per_K_mol_atoms": {"50 K": 1.8, "100 K": 6.0, "200 K": 13.7, "298 K": 18.1, "600 K": 22.7, "1000 K": 24.1}, "isochoric_specific_heat_at_298_K_J_per_g_K": 0.405, "mean_on_site_force_constant_N_per_m": {"Ga": 250, "Cr": 351, "W": 577, "O": 251}, "rms_displacement_along_one_axis_at_298_K_Å": {"Ga": 0.063, "Cr": 0.054, "W": 0.052, "O": 0.068}, "rms_displacement_along_one_axis_at_0_K_Å": {"Ga": 0.036, "Cr": 0.035, "W": 0.026, "O": 0.051}, "rms_displacement_by_axis_at_298_K_Å": {"Ga": {"c": 0.054, "perpendicular to c": 0.067}, "Cr": {"c": 0.05, "perpendicular to c": 0.056}, "W": {"c": 0.048, "perpendicular to c": 0.053}, "O": {"c": 0.063, "perpendicular to c": 0.07}}}, "structure": {"cell": {"a": 4.581, "c": 8.903}, "sites": [["Ga", "2a", 0, 0, 0], ["Cr", "2a", 0, 0, 0.3296], ["W", "2a", 0, 0, 0.6637], ["O", "4c", 0.1945, 0.1945, 0.8259], ["O", "4c", 0.1959, 0.1959, 0.5044], ["O", "4c", 0.2007, 0.2007, 0.1639]], "relaxed_in": "r²SCAN+U (U = 1 eV on Cr and 3 eV on W)", "starting_structure": "a calculated one from the Alexandria database"}, "ground_state": {"method": "r²SCAN+U", "program": "dft", "energy_above_hull_meV_per_atom": 17, "magnetic_order": "antiferromagnetic"}, "notes_on_the_results": {"notes": ["The optical frequencies at Γ are without the shift of the longitudinal modes, which takes none above the highest.", "The zone's boundary is listed only where a wave doubles the cell. The softest mode there has 59% of its kinetic energy on W, 20% on Ga and 14% on O, and moves the atoms mostly perpendicular to c.", "The forces are those of its calculated antiferromagnetic order at 0 K."]}, "run_times": {"this_property": ["r²SCAN+U single point, 74 runs (spin-polarised): from 24 s (36 atoms, 64 k-points) to 2.1 min (72 atoms, 32 k-points) on 16 vCPUs (AMD EPYC), summing to 79 min.", "PBEsol+U single point (36 atoms, 32 k-points, spin-polarised): 25 s on 4 vCPUs (AMD EPYC).", "PBEsol+U single point (36 atoms, 147 k-points, spin-polarised): 25 s on 16 vCPUs (AMD EPYC).", "PBEsol+U relaxation (36 atoms, 32 k-points, spin-polarised, 5 steps): 16 s on 16 vCPUs (AMD EPYC).", "PBEsol+U single point with band energies, 2 runs (36 atoms, 147 k-points, spin-polarised): 22 s (bands at 10 k-points) and 30 s (bands at 39 k-points) on 16 vCPUs (AMD EPYC).", "PBEsol+U DFPT permittivity and Born charges with their ground state (36 atoms, 36 k-points, further k-points of its own for the field's response, spin-polarised): 57 s on 16 vCPUs (AMD EPYC).", "phonopy, phonon spectrum and thermal properties from given force constants (18 atoms): 7 s on 4 vCPUs (Intel Xeon).", "phonopy, phonon density of states from given force constants (18 atoms): 3 s on 4 vCPUs (Intel Xeon).", "phonopy, phonon dispersion from given force constants (18 atoms): 3 s on 4 vCPUs (Intel Xeon).", "Together these used 22 vCPU-hours."]}}